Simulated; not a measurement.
{"formula": "BaPdAgGe2", "space_group": "I-4m2", "property": "optical response and colour of a metal", "method": {"name": "r²SCAN", "program": "dft", "known_error": "In our tests on 21 metals, its reflectance near 633 nm missed the measured one by 4 percentage points in the median, but by 19 to 28 in copper, TiN and AuAl₂, and in an earlier test by 38 in VN."}, "notes": ["The spectrum is that of independent particles, without local fields or spin–orbit coupling. The free electrons' damping isn't calculated, but taken as 0.1 eV. The transitions between bands are smeared by 0.1 eV, and their lifetimes, which would smooth peaks and dips, are left out.", "A reflectance is a flat surface's at normal incidence, and the colour is that of its mirror reflection in daylight. They and ε are means over polarisations. The film is free-standing and has that mean ε, and the sunlight is AM1.5G. The sphere is far smaller than the wavelength, and a value for a range is a mean over photon energy. The dip is the lowest clear local minimum from 390 to 750 nm, and its place is only rough.", "r²SCAN puts the filled d bands of Ag too high, so any transitions from them begin too low, in a true metal by some tenths of an eV.", "The lowest plasmon is taken as the first energy at which ε₁ rises through zero with an ε₂ under 2, or under 5 if that zero is sharp. The strongest peak of energy loss can lie far higher. Over 8 eV ε₁ often grazes zero, so the plasmon can be many eV wide, and another zero could have counted. Its energy hasn't been tested against measurement."], "structure": {"cell": {"a": 4.613, "c": 10.342}, "sites": [["Ba", "2a", 0, 0, 0], ["Pd", "2c", 0, 0.5, 0.25], ["Ag", "2d", 0, 0.5, 0.75], ["Ge", "4e", 0, 0, 0.3742]], "relaxed_in": "r²SCAN", "starting_structure": "a calculated one from the Alexandria database"}, "values": {"unscreened_plasma_energy_of_free_electrons_eV": 4.88, "least_unscreened_plasma_energy_over_polarisations_eV": 4.37, "polarisation_of_plasmon_and_onset": "along c", "lowest_plasmon_eV": 11.59, "interband_onset_eV": null, "reflectance_percent": {"450 nm": 40, "550 nm": 41, "633 nm": 52, "650 nm": 53}, "permittivity_at_633_nm": {"ε1": -1.7, "ε2": 11}, "dip_in_reflectance": {"wavelength_nm": 510, "reflectance_percent": 36}, "interband_ε2": {"0.5 eV": 33, "0.75 eV": 21, "1 eV": 13, "1.25 eV": 12, "1.5 eV": 13, "2 eV": 10, "3 eV": 8.5, "5 eV": 6.0}, "plasmonic_quality_−ε1/ε2_at_633_nm": 0.16, "colour_CIELAB": {"L*": 71, "a*": 9, "b*": 5, "C*": 11}, "sunlight_absorbed_by_an_opaque_piece_percent": 46, "daylight_through_a_10_nm_film_percent": 44, "width_of_hyperbolic_range_eV": 0.0, "absorption_of_a_small_sphere_in_water_um2_per_um3": {"400 to 700 nm": 24, "700 to 1350 nm": 8.2}, "mean_interband_ε2_from_800_to_2500_nm": 17}, "ground_state": {"method": "r²SCAN", "program": "dft", "energy_above_hull_meV_per_atom": 67, "magnetic_order": "none"}, "notes_on_the_results": {"notes": ["The free electrons' plasma energy is 4.88 eV (4.4 across c and 5.8 along c). The plasmon is given for light polarised along c, where the crystal conducts best. That polarisation's ε₁ first rises through zero at 2.77 eV, but with an ε₂ of 6.5 that is too damped to count as a plasmon. The lowest zero that is sharp, or has little loss, is the plasmon at 11.59 eV.", "Up to 8 eV, the mean ε₂ of the transitions between bands has a local peak of 7.6 at 5.7 eV. For light polarised along c, the ε₂ of the transitions between bands is already over 1 at 0.3 eV, the lowest energy that is looked at, so no onset is given. A clear window, in which it stays under 1 just above the plasmon, is looked for only where the plasmon lies under 5 eV.", "At 633 nm, by axis, ε is 1.2 + 13i across c and −7.4 + 6.2i along c. Depending on the polarisation, it reflects 45% across c and 67% along c, a contrast of 22 points.", "Between 0.5 and 5 eV, a small sphere of it in water absorbs with its most prominent peak at 2.20 eV, where its cross-section for each volume is 28 μm² per μm³ and ε is −3.1 + 5.4i for the polarisation that absorbs most. By 5 eV that cross-section has risen further, to 60. The sphere's plasmon needs ε₁ near −3.5 and a small ε₂.", "From 1.24 eV to 2.77 eV, ε₁ is negative for one polarisation and positive for another, and that is the widest of several such stretches. But to count as hyperbolic it has to be larger in size than ε₂ in both, and no such range is 0.05 eV wide. Within that stretch it comes nearest at 2.34 eV, where ε is 1.9 + 9.0i across c and −1.3 + 6.1i along c."]}, "run_times": {"this_property": ["r²SCAN single point with independent-particle optics (5 atoms, 600 k-points, 81 bands, k·p interpolation between the k-points): 53 s on 4 vCPUs (AMD EPYC)."]}}